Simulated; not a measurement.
{"step": "Al(CH3)ClI* → Al(CH3)Cl* + I*", "face": "η₂-CuAl(001)", "about": "Part of a network of reactions for the thermal atomic layer deposition of CuAl on itself. The slab was cut from the crystal at rev-vdW-DF2's lattice (a = 12.064, b = 4.085, c = 6.914 Å), and is 11.3 Å thick, with its lowest 70% of atoms held and Al and Cu outermost. That cell is monoclinic, with β = 124.9°. In rev-vdW-DF2 it had the lowest surface energy of 43 endings of 6 low-index faces that aren't polar, each in its smallest cell, at chemical potentials midway between those of the film's equilibria with its two neighbouring solids. In rev-vdW-DF2's tests of this slab with Cl, CO and an adatom, a finer k-mesh than the energies' moved an energy of adsorption by up to 0.02 eV (1.6%), a wider cell (where the site was the same) by 0.01 eV (1.1%), and more held layers by 0.05 eV (3.6%), where the percentages are of those energies' mean size. The film is taken to be this form of the crystal, though it may grow in another, or be amorphous.", "method": "Plane-wave PAW DFT in our DFT code. rev-vdW-DF2 made the structures and vibrations, from starts that learned potentials proposed, and r²SCAN+rVV10, optB88-vdW and RPBE are single points on those structures. optB88-vdW is close kin to rev-vdW-DF2, so their agreement shows little, and RPBE has no dispersion, so it binds large fragments too weakly. A star marks what is adsorbed. Each fragment is alone in its cell on a clean face, where a film that grows is crowded and rough. Energies are electronic, with no zero-point energy unless they say so. The slab is Al60Cu55, with its lowest 80 atoms held, in a cell of 1.23 nm² by 30 Å, with a dipole correction. Its k-mesh is 2×2 shifted for structures and 3×3 shifted for energies, which are extrapolated from a Gaussian smearing of 0.2 eV. Each energy had a search for lower electronic states. rev-vdW-DF2's also tested for a magnet, and the other methods have spin only where it found one. Wavenumbers are with the slab held still, so by the reduced mass the stretch of a bond to one of its atoms is too low, by up to about half where that atom is much the lighter. Reactants and products are each at their lowest found, and apart, from runs that aren't among those timed here. Free molecules and solids were relaxed in rev-vdW-DF2 too, in cells and meshes of their own, and each method has one cutoff for them and the slab. Atoms count as bonded within 1.22 times the sum of their covalent radii plus 0.1 Å, and hollows of different stacking aren't told apart.", "search": "The learned potential PET-MAD began 18 scans and 40 guesses with the bonds half made, and refined the lowest, which it also tried at 24 other places. Another learned potential climbed from 32 copies of the lowest tops. DFT tried 3 of the lowest paths, and a lower one may exist. Moves between sites and conformers are taken to be faster than the step. One calculator jumped between all these structures, which is the likely cause of any warning on its trajectory's energy.", "known_errors": ["Against 15 barriers of small molecules on Ru, Rh, Ir and NiAl, derived from measurements (three are those of functionals that match molecular beams, one of them RPBE), the mean absolute error was 0.41 eV (46% of the mean size) in rev-vdW-DF2, 0.50 (55%) in r²SCAN+rVV10, 0.35 (39%) in optB88-vdW and 0.16 (18%) in RPBE. On average rev-vdW-DF2 put the 7 from the gas 0.56 eV (77%) too low, the 5 splittings on the surface 0.29 eV (31%) too low and the 3 recombinations 0.28 eV (22%) too high. In rev-vdW-DF2, 29 differences between them of over 0.2 eV (0.87 on average) were 58% off, and 86% had the right sign. So rev-vdW-DF2 missed our pass mark (0.2 eV and 25%, with differences under 50% off and 85% right in sign). RPBE met it. Trends between faces are barely tested. No measured case had a halogen, a precursor or a large ligand, or was on Mo or a silicide.", "In all 26 whole reactions that were checked against tabulated enthalpies (of metal halides, carbonyls and RuO₄), all four methods put the way from the gaseous precursor to the film too far uphill, by a mean 1.6 to 1.9 eV a molecule (47% to 57% of the mean size). Their spread doesn't show this error, and how it's shared among the steps is unknown.", "A random 162 steps were searched again on PET-MAD alone, about three times as hard and from another seed. In rev-vdW-DF2 its top was over 0.1 eV lower (about 14% of a typical barrier) in 24, and that much higher in 11. Only 10 of the lower ones were converged saddles that lead to the products, and those were at most 0.5 eV lower.", "As a test of the program alone, VASP made r²SCAN+rVV10 single points on the same structures for 1099 steps of smaller fragments without spin. Its barriers differed from our DFT code's by a mean 0.004 eV (0.6% of their mean size), and by at most 0.03."], "outcome": "The top is a saddle that was converged on DFT's forces, with a negative curvature along its mode. DFT relaxations from its two sides gave the structures before and after it. Those could stop at 0.05 eV/Å, so either may be a shelf and no true minimum.", "top_above_the_reactants_eV": {"rev-vdW-DF2": 0.42, "r²SCAN+rVV10": 0.54, "optB88-vdW": 0.41, "RPBE": 0.53, "range": "0.13 eV, 27% of their mean size (0.13 eV without RPBE)"}, "top_above_the_free_molecule_eV": {"rev-vdW-DF2": -1.72, "r²SCAN+rVV10": -1.76, "optB88-vdW": -1.8, "RPBE": -0.74, "range": "1.06 eV, 70% of their mean size (0.08 eV without RPBE)", "signs": "agree"}, "reaction_energy_eV": {"rev-vdW-DF2": 0.05, "r²SCAN+rVV10": 0.23, "optB88-vdW": 0.01, "RPBE": 0.08, "range": "0.22 eV, of values near zero (0.22 eV without RPBE)", "signs": "too near zero to tell"}, "rates": {"about": "By transition-state theory, at kT/h over the highest in free energy of the top and the two sides, with no tunnelling, diffusion or count of equivalent paths. Where two fragments meet, a constant is per site, and is to be multiplied by both coverages. The adsorbate's atoms vibrate harmonically on a rigid slab, with imaginary modes and those under 50 cm⁻¹ raised to that, which understates the entropy of what is loosely bound.", "°C": [200, 300, 400], "forward": {"rev-vdW-DF2_zero_point_change_to_the_top_eV": -0.01, "rev-vdW-DF2_prefactor_over_the_top_at_300_°C_per_s": "5.1e+12", "log10_rate_constant_per_s": {"rev-vdW-DF2": [8.4, 9.2, 9.7], "r²SCAN+rVV10": [7.1, 8.1, 8.8], "optB88-vdW": [8.4, 9.2, 9.7], "RPBE": [7.2, 8.2, 8.9], "range": [1.3, 1.1, 0.9], "range_without_RPBE": [1.3, 1.1, 0.9]}}, "backward": {"rev-vdW-DF2_zero_point_change_to_the_top_eV": 0.0, "rev-vdW-DF2_prefactor_over_the_top_at_300_°C_per_s": "1.9e+12", "log10_rate_constant_per_s": {"rev-vdW-DF2": [8.4, 9.1, 9.6], "r²SCAN+rVV10": [9.0, 9.6, 10.0], "optB88-vdW": [8.1, 8.8, 9.3], "RPBE": [7.6, 8.4, 9.0], "range": [1.4, 1.2, 1.0], "range_without_RPBE": [0.9, 0.8, 0.7]}}, "from_the_gas": {"about": "Of an ideal gas that is trapped at every collision, and then either leaves or takes this step, on 15 sites a nm².", "collisions_per_site_and_s_at_10_Pa": [5600.0, 5100.0, 4700.0], "log10_chance_per_collision": {"rev-vdW-DF2": [0.0, 0.0, 0.0], "r²SCAN+rVV10": [0.0, 0.0, 0.0], "optB88-vdW": [0.0, 0.0, 0.0], "RPBE": [0.0, 0.0, -0.2], "range": [0.0, 0.0, 0.2], "range_without_RPBE": [0.0, 0.0, 0.0]}}}, "in_rev-vdW-DF2": {"apart": {"Al(CH3)ClI*": "Al to 2 Al and 1 Cu; Cl to 1 Al; I to 1 Al", "Al(CH3)Cl*": "Al to 2 Al and 1 Cu; Cl to 1 Al", "I*": "I to 2 Al"}, "along_the_path": {"before": {"eV_against_the_top_on_the_structures_mesh": -0.14, "parting_Al1–I7_Å": 2.76, "bonded": "Al to 2 Al and 1 Cu; Cl to 1 Al; I to 1 Al"}, "top": {"eV_against_the_top_on_the_structures_mesh": 0.0, "parting_Al1–I7_Å": 3.29, "bonded": "Al to 2 Al and 1 Cu; Cl to 1 Al; I to 1 Al"}, "after": {"eV_against_the_top_on_the_structures_mesh": -0.29, "parting_Al1–I7_Å": 5.25, "bonded": "Al to 2 Al and 1 Cu; Cl to 1 Al; I to 2 Al"}}, "at_the_top": {"bonds_to_the_slab_Å": {"Al1–Cu(s)": [2.42], "Al1–Al(s)": [2.89, 3.01], "Cl6–Al(s)": [2.38], "I7–Al(s)": [2.77]}, "own_bonds_Å": {"Al1–C2": 1.96, "C2–H3": 1.1, "C2–H4": 1.1, "C2–H5": 1.1, "Al1–Cl6": 2.33}, "bader_charge_e": -0.5, "bader_charges_e": {"Al1": 1.72, "C2": -0.71, "H3": 0.01, "H4": 0.01, "H5": 0.01, "Cl6": -0.89, "I7": -0.66}, "work_function_eV": {"clean": 4.09, "with_it": 4.33}, "d_band_centre_of_the_bonded_atoms_when_clean_eV": -3.45, "largest_move_of_a_slab_atom_Å": 0.32, "wavenumbers_cm-1": "35i 37 58 66 79 92 103 108 122 171 220 300 616 633 657 1165 1394 1397 2936 3009 3028", "structure_Å": "Al1 0.00 0.00 2.13; C2 -0.23 -0.63 3.97; H3 -1.28 -0.91 4.14; H4 0.05 0.14 4.70; H5 0.39 -1.52 4.14; Cl6 1.57 1.72 2.27; I7 -1.99 2.59 2.48; Cu(s) -0.64 -1.12 0.08; Al(s) 1.85 -1.06 0.00; Al(s) -1.73 1.15 0.12; Al(s) 1.66 2.65 0.08"}}, "notes": ["No barrier was sought between the gas and its adsorbed state."], "run_times": ["a search for a fragment's poses with the learned potential PET-MAD (122 atoms): 525 s on 16 vCPUs (AMD EPYC).", "a search for a step's saddles with the learned potential PET-MAD (122 atoms): 755 s on 16 vCPUs (Intel Xeon).", "rev-vdW-DF2 search for a saddle and its ends in our DFT code, with the learned potential PET-MAD choosing the steps, 2 runs (122 atoms): 293 to 1,068 s each on 16 vCPUs (AMD EPYC).", "rev-vdW-DF2 relaxation of a slab in our DFT code (115 atoms): 109 s on 16 vCPUs (Intel Xeon).", "rev-vdW-DF2 single point on a slab in our DFT code, with a search for lower electronic states, 3 runs (115 to 122 atoms): 36 to 646 s each on 16 vCPUs (AMD EPYC, Intel Xeon).", "r²SCAN+rVV10 single point on a slab in our DFT code, with a search for lower electronic states, 2 runs (115 to 122 atoms): 228 to 299 s each on 16 vCPUs (AMD EPYC).", "optB88-vdW single point on a slab in our DFT code, with a search for lower electronic states, 2 runs (115 to 122 atoms): 135 to 137 s each on 16 vCPUs (AMD EPYC, Intel Xeon).", "RPBE single point on a slab in our DFT code, with a search for lower electronic states, 2 runs (115 to 122 atoms): 74 to 85 s each on 16 vCPUs (AMD EPYC, Intel Xeon).", "searches for saddles and their ends with a learned potential, and not DFT (122 atoms): 38 s on one shared H100.", "rev-vdW-DF2 force constants of an adsorbate by finite differences in our DFT code, 2 runs (122 atoms): 433 to 683 s each on 16 vCPUs (AMD EPYC)."]}